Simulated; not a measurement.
{"property": "the formation energy and dipole of a step, from a vicinal face", "crystal": "fcc Co", "terrace": "(111)", "step": "the A step (close-packed, with a square microfacet)", "vicinal_face": "(112)", "PBEsol_sizes_ang": {"terraces' width": 5.65, "step's period": 2.45, "step's height": 2.0}, "series": ["The A step (close-packed, with a square microfacet) on fcc Co(111), by the terraces' width", "The A step (close-packed, with a square microfacet) between (111) terraces, on the (112) faces of fcc crystals, by the crystal"], "method": "Plane-wave PAW DFT in VASP 6.6.1, in r²SCAN+rVV10, PBEsol, RPBE and LDA, with the dataset Co (made for PBE), a cutoff of 400 eV and 0.3 eV of first-order Methfessel–Paxton smearing, from which the energies are extrapolated to none. In rVV10, b is 11.95. PBEsol relaxed the atoms, keeping their symmetry, until no force passed 0.010 eV/Å, with rough real-space projectors and 48 k-points in the whole zone. Each method's energy is a single point on that structure, stretched to the method's own bulk lattice, on 270 k-points in PBEsol and as dense a mesh in the others. Each slab's energy includes a small correction for the truncation of its Ewald sum. The runs began ferromagnetic, with collinear spins. There is no spin–orbit, zero-point or thermal term. No reconstruction was tried, though some real faces and edges have one.", "definitions": "A vicinal face is a regular staircase of terraces and steps, each one layer high. The step's energy is the face's energy less that of its terraces, for each period or length of step, so it includes the steps' interaction at this spacing. The terraces' part is read from a straight line through the energies of relaxed flat slabs of 4 to 13 layers, whose single points have 2025 k-points, at as many Co atoms for the area projected on the terrace. That fit, and the mean that gives the terrace's work function, weight the thicker slabs more. The dipole is the fall in the work function from the flat terrace's, times the face's area for each period of step and the vacuum's permittivity, and is positive with its positive end outward. Each slab was cut from the bulk crystal with a centre of inversion, so that its two faces are alike, and no atom is held. Lengths are in Å, and atoms are listed from the outermost in. Neighbours are those within 2.94 Å as cut. An atom's move and the mean change in its distances to them are from the slab as cut. Its d centre is the mean energy of its filled d states, relative to the Fermi level. Its moment is that within its PAW sphere.", "known_errors": "This method missed our check against 13 measured step energies, some of which are free energies at high temperature. r²SCAN+rVV10's median error was 17% (PBEsol 11%, LDA 14%, RPBE 41%), within our mark of 20%, but only 61% of clearly different pairs came in the right order, where we asked for 80%. Its eight values on Cu, Ag, Pt and Pb were all within 20%, and two on TiN(100) within 31%. On Nb(110) it was five times the measured value, whose surface probably held oxygen. Its dipoles were 28% under the measured one on Cu(111), and 76% under on Pt(111). In PBEsol tests, steps' energies on Cu(111), Cu(100), Ru(0001), Mo(110) and Ir(111) stayed within ±1.5% in slabs 16 to 24 Å thick. Al's were up to 17% higher at 18 Å than at 24 Å with a denser k-mesh and wider smearing, and their dipoles were up to 3.5 times as large, or of the other sign. From 24 to 36 Å, four of Al's then stayed within ±3%, though their dipoles still moved by 10 to 28%. One on Ir(110) varied by ±9% from 18 to 30 Å, one on Pb(100) by ±10% from 18 to 24 Å, and one on Pb(111) by ±13% from 18 to 36 Å. On wide terraces of Cu and Ag, a k-mesh 1.7 times as dense each way moved them by 1 to 3%. Relaxing in each method moved those on Cu, Ru, Mo and TiN(100) by at most 0.5%. None of 13 steps found a lower structure when shaken in a cell twice as long. For cobalt, r²SCAN+rVV10 may be unreliable. Unlike PBEsol, RPBE and the LDA, it puts the fcc crystal below the hcp one in our runs, and its energies of steps on fcc Co(100) are 53 to 71% above PBEsol's.", "step_energy_meV_per_period": {"r²SCAN+rVV10": 421, "PBEsol": 523, "RPBE": 420, "LDA": 559}, "step_energy_meV_per_ang": {"r²SCAN+rVV10": 170.1, "PBEsol": 213.6, "RPBE": 167.2, "LDA": 230.7}, "agreement": "The methods agree on its sign, and their range is 29% of their mean.", "changes_in_PBEsol's_energy_per_period_in_numerical_checks": {"a slab about 13 Å thick in place of 18": "+2 meV (0%)", "a k-mesh about 1.25 times as coarse each way": "+0 meV (0%)", "the two flat slabs of the nearest thicknesses in place of the line through all": "-3 meV (1%)"}, "vicinal_face's_surface_energy_J_per_m2": {"r²SCAN+rVV10": 2.993, "PBEsol": 2.886, "RPBE": 2.166, "LDA": 3.152}, "vicinal_face's_work_function_eV": {"r²SCAN+rVV10": 4.69, "PBEsol": 4.66, "RPBE": 4.35, "LDA": 4.95}, "step_dipole_debye_per_period": {"r²SCAN+rVV10": 0.2, "PBEsol": 0.201, "RPBE": 0.19, "LDA": 0.188}, "change_in_PBEsol's_dipole_on_the_thinner_slab": "+0.001 debye (0%)", "in_PBEsol": {"missing_neighbours_per_period_beyond_the_terraces'": 2.0, "estimate_from_the_terrace's_energy_and_square_roots_of_neighbour_counts_meV_per_period": 594, "fall_in_the_step's_energy_by_relaxation_meV_per_period": 28, "slab": {"face": "(112)", "atoms": {"Co": 24}, "thickness_in_the_terrace's_layers": 9.0, "cell_ang": [[2.448, 0.0, 0.0], [0.0, 5.997, 0.0], [0.0, 0.0, 28.3]], "upper_face's_atoms_that_lack_neighbours": ["Co at 0.61 4.99 22.18; 7 neighbours; moved by +0.00 -0.01 -0.10; bonds -1.9%; d centre -2.02 eV; 1.82 μB", "Co at 1.84 3.02 21.51; 9 neighbours; moved by +0.00 +0.02 -0.06; bonds -1.2%; d centre -2.11 eV; 1.70 μB", "Co at 0.61 1.01 20.92; 10 neighbours; moved by +0.00 +0.01 +0.05; bonds +0.0%; d centre -2.15 eV; 1.70 μB"]}}, "terrace's_surface_energy_J_per_m2": {"r²SCAN+rVV10": 2.698, "PBEsol": 2.455, "RPBE": 1.836, "LDA": 2.682}, "terrace's_work_function_eV": {"r²SCAN+rVV10": 5.19, "PBEsol": 5.17, "RPBE": 4.81, "LDA": 5.44}, "bulk_lattices_ang": {"r²SCAN+rVV10": {"a": 3.503}, "PBEsol": {"a": 3.462}, "RPBE": {"a": 3.552}, "LDA": {"a": 3.426}}, "bulk_moments_muB": {"r²SCAN+rVV10": 1.88, "PBEsol": 1.62, "RPBE": 1.7, "LDA": 1.53}, "run_times": ["r²SCAN+rVV10 fit of a bulk lattice, in VASP (1 atoms): 258 s on 16 vCPUs (AMD EPYC).", "PBEsol fit of a bulk lattice, in VASP (1 atoms): 46 s on 16 vCPUs (Intel Xeon).", "RPBE fit of a bulk lattice, in VASP (1 atoms): 104 s on 16 vCPUs (AMD EPYC).", "LDA fit of a bulk lattice, in VASP (1 atoms): 99 s on 16 vCPUs (AMD EPYC).", "PBEsol relaxation of a slab, in VASP, 12 runs (4 to 24 atoms): 166 to 1,225 s each on 16 vCPUs (AMD EPYC, Intel Xeon).", "r²SCAN+rVV10 single point of a slab, in VASP, 13 runs (4 to 24 atoms): 410 to 7,332 s each on 16 vCPUs (AMD EPYC, Intel Xeon).", "PBEsol single point of a slab, in VASP, 15 runs (4 to 24 atoms): 155 to 3,411 s each on 16 vCPUs (AMD EPYC, Intel Xeon).", "RPBE single point of a slab, in VASP, 12 runs (4 to 24 atoms): 95 to 2,872 s each on 16 vCPUs (AMD EPYC, Intel Xeon).", "LDA single point of a slab, in VASP, 14 runs (4 to 24 atoms): 125 to 2,784 s each on 16 vCPUs (AMD EPYC, Intel Xeon)."]}